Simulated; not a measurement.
{"formula": "TaN", "space_group": "P-6m2", "property": "lattice thermal conductivity", "of": {"temperature_K": 600}, "method": {"name": "the phonons' Boltzmann equation with three-phonon, four-phonon and isotope scattering but none by electrons, and wave-like tunnelling between branches, on forces from r²SCAN", "program": "The DFT code, phono3py 4.13 and FourPhonon 1.3, with our own scripts for the force constants", "known_error": "In our test on six metals, against the lattice's part in published calculations that have the electrons' scattering, three came within 15% and three were about 2 to 4 times too high, and four carbides and nitrides that we checked for their high values were 4 to 9 times too high."}, "notes": ["The conductivity is a mean over directions, for the perfect lattice as it is at 0 K, whether or not that survives to this temperature.", "The force constants were fitted to the forces in 86 randomly displaced supercells, without the long-range forces of Born charges, which need a gap.", "In r²SCAN the crystal has no gap, or one of under 0.1 eV. Heat that electrons carry, which is most of a good metal's, is left out, and so is their scattering of phonons. In our test, InAs, InSb and black phosphorus, whose calculated gaps are under 0.1 eV, came within 13% of their measured conductivities. Cu, TiC and θ-TaN came within 15% of the lattice's part in published calculations that have that scattering, but W was 4 times as high. Al was about 2 to 3.5 times as high as published even without it. TiN, HfN, TaC and NbC, which were checked for their high values, were 4 to 9 times as high as published lattice parts.", "The strongest bonds set the cubic forces' share, which says little of a loosely held atom.", "The carriers' medians are weighted by the heat that each mode carries, and that of the free path needn't be the product of the other two. These medians follow whichever modes still carry the heat, so more scattering can raise them.", "Branches are counted from the lowest at each wavevector.", "The phonons' mesh has 10,143 wavevectors, and a listed mode's share of the heat is that of all its equivalent wavevectors together. The modes nearest Γ also stand for the longer waves that the mesh misses, so their shares, and those of the lowest frequencies, depend on the mesh. The four-phonon rates are sampled at random, so the lifetime and share of a mode that is scattered mostly that way can be far off.", "The grains' walls are taken to scatter every phonon.", "The heat capacity and the diffusivity too are the vibrations' alone.", "The supercells' electrons are smeared by 0.2 eV, which weakens any anomaly that comes from the Fermi surface.", "Wavevectors q are in the reciprocal axes of the conventional cell.", "The values leave out spin–orbit coupling.", "The remaining notes are on the crystal's structure and ground state.", "A real form can lie above another if it is made at high pressure or temperature. DFT can also misrank two forms, as r²SCAN puts rutile above anatase, and hcp Co above bcc."], "values": {"conductivity_W_per_m_K": 300, "conductivity_by_axis_W_per_m_K": {"a": 320, "b": 320, "c": 270}, "isotopically_pure_conductivity_W_per_m_K": 300, "conductivity_in_100_nm_grains_W_per_m_K": 75, "lattice_thermal_diffusivity_mm2_per_s": 85, "isochoric_heat_capacity_MJ_per_m3_K": 3.54, "heat_carriers": {"median_free_path_nm": 330, "median_speed_km_per_s": 2.9, "median_lifetime_ps": 76, "percent_of_heat_capacity_that_carries_half_the_heat": 8.2}, "frequency_below_which_heat_is_carried_cm-1": {"50%": 170, "90%": 222}, "percent_of_heat_by_frequency_cm-1": {"0 to 50": 1, "50 to 75": 2, "75 to 100": 4, "100 to 125": 8, "125 to 150": 17, "150 to 175": 22, "175 to 200": 22, "200 to 225": 15, "225 to 250": 6, "over 250": 2}, "percent_of_heat_by_branch": {"1": 25, "2": 44, "3": 29, "4": 1, "5": 1, "6": 0}, "modes_that_carry_the_most_heat": [{"branch": 3, "at": "q = (1/7, 1/21, 1/23)", "equivalent_wavevectors": 24, "frequency_cm-1": 147, "speed_km_per_s": 5.5, "lifetime_ps": 89, "percent_of_heat": 0.7}, {"branch": 3, "at": "q = (1/7, 1/21, 2/23)", "equivalent_wavevectors": 24, "frequency_cm-1": 153, "speed_km_per_s": 5.2, "lifetime_ps": 74, "percent_of_heat": 0.5}, {"branch": 2, "at": "q = (1/7, 1/21, 4/23)", "equivalent_wavevectors": 24, "frequency_cm-1": 132, "speed_km_per_s": 4.0, "lifetime_ps": 120, "percent_of_heat": 0.5}, {"branch": 3, "at": "q = (1/7, 2/21, 1/23)", "equivalent_wavevectors": 24, "frequency_cm-1": 170, "speed_km_per_s": 5.0, "lifetime_ps": 72, "percent_of_heat": 0.4}, {"branch": 3, "at": "q = (1/21, 0, 0)", "equivalent_wavevectors": 6, "frequency_cm-1": 42, "speed_km_per_s": 6.7, "lifetime_ps": 130, "percent_of_heat": 0.4}, {"branch": 3, "at": "q = (4/21, 1/21, 1/23)", "equivalent_wavevectors": 24, "frequency_cm-1": 179, "speed_km_per_s": 4.9, "lifetime_ps": 69, "percent_of_heat": 0.4}, {"branch": 3, "at": "q = (1/21, 0, 4/23)", "equivalent_wavevectors": 12, "frequency_cm-1": 149, "speed_km_per_s": 6.5, "lifetime_ps": 100, "percent_of_heat": 0.4}, {"branch": 2, "at": "q = (1/7, 1/21, 5/23)", "equivalent_wavevectors": 24, "frequency_cm-1": 143, "speed_km_per_s": 3.7, "lifetime_ps": 120, "percent_of_heat": 0.4}], "heat_capacity_weighted_anharmonic_linewidth_percent_of_frequency": 0.17, "cubic_forces_at_classical_thermal_displacements_percent_of_harmonic": 12, "four_phonon_percent_of_heat_carrying_phonons_scattering": 33, "tunnelling_percent_of_conductivity": 0}, "structure": {"cell": {"a": 2.936, "c": 2.885}, "sites": [["Ta", "1a", 0, 0, 0], ["N", "1d", "1/3", "2/3", 0.5]], "relaxed_in": "r²SCAN", "starting_structure": "a measured one from the Crystallography Open Database"}, "measured": ["The measured thermal conductivity of the lattice is 1105 W/(m K), along a, the total, of which electrons carry little, at room temperature, by time-domain thermoreflectance, on a single crystal (Li et al., Science, 2026).", "The measured thermal conductivity of the lattice is 928 W/(m K), along c, the total, of which electrons carry little, at room temperature, by time-domain thermoreflectance, on a single crystal (Li et al., Science, 2026).", "Defects scatter too, so a real sample's value tends to lie below a perfect crystal's."], "ground_state": {"method": "r²SCAN", "program": "dft", "energy_above_hull_meV_per_atom": 22, "magnetic_order": "none"}, "notes_on_the_results": {"notes": ["The conductivity would be 35% lower in the relaxation-time approximation.", "No value is given without four-phonon scattering, since it came out over three times as high or unphysical, as can happen where a mode has almost no three-phonon decay on the mesh.", "A separate calculation of its harmonic spectrum, by frozen waves, found no imaginary mode at its own wavevectors.", "The remaining notes are on the crystal's structure and ground state.", "The crystal lies 22 meV per atom above another structure of this formula, a measured one (COD 2106407) in space group P-62m."]}, "run_times": {"this_property": ["Drawing of randomly displaced supercells: 1 s on 4 vCPUs (Intel Xeon).", "r²SCAN single point, 86 runs: from 5 s (20 atoms, 90 k-points) to 41 s (30 atoms, 180 k-points) on 16 vCPUs, summing to 19 min.", "r²SCAN single point, 4 runs: from 18 s (16 atoms, 90 k-points) to 22 s (18 atoms, 81 k-points) on 4 vCPUs (AMD EPYC), summing to 80 s.", "phono3py and FourPhonon, phonon Boltzmann transport with three-phonon scattering and randomly sampled four-phonon processes, after a fit of force constants to given forces (2 atoms, 10,143 three-phonon q-points): 8.5 min on 16 vCPUs (AMD EPYC).", "Together these used 7.3 vCPU-hours."]}}